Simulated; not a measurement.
{"formula": "Mg2BiBr", "space_group": "Cmcm", "property": "relaxed structure and formation energy", "method": {"name": "r²SCAN+rVV10", "program": "our DFT code", "known_error": "On layered crystals in our tests, it missed measured formation enthalpies by 0.08 eV per atom and volumes by 1.9% on average. Its competing phases and elements may have used any of our builds. Put on one zero, their energies agreed within 0.13 meV per atom in nine of ten, but about one magnetic run in fifty ended in another state."}, "notes": ["The values with spin–orbit coupling rest on a further run, with no atom moved. All the others leave it out. In our tests on six compounds, our DFT code and VASP differed by 0.01 eV per atom on average in the coupling's effect on the formation energy.", "The hull is built from a list of measured and predicted phases of these elements, in the same method. Most of those were relaxed by a learned potential and then loosely by DFT, which in a few left the potential's cell as it was.", "Without spin–orbit coupling, which lowers free atoms of Tl, Pb, Bi and Po, the cohesive energy is too high.", "The formation energy is relative to hcp Mg, rhombohedral Bi and solid Br₂.", "Our list of phases has no other structure of this formula, so none was compared.", "Without spin–orbit coupling, the gap in r²SCAN+rVV10 of a compound of Pb, Bi or Po can be far wider than the real one, as it is in PbTe and Bi₂Te₃.", "With spin–orbit coupling a gap in r²SCAN+rVV10 is usually too narrow, so it needn't be nearer the real one than the gap without."], "values": {"formation_energy_eV_per_atom": -0.766, "energy_above_hull_meV_per_atom": 69, "cohesive_energy_eV_per_atom": 2.68, "band_gap_eV": 1.62, "gap_is_direct": true, "least_direct_gap_eV": 1.62, "density_g_per_cm3": 4.43, "volume_Å3_per_atom": 31.63, "magnetic_order": "none", "formation_energy_with_spin_orbit_eV_per_atom": -0.747, "band_gap_with_spin_orbit_eV": 1.33, "least_direct_gap_with_spin_orbit_eV": 1.33, "dimensions_of_bonding": 2, "is_polar": false, "nearest_neighbours_Å": {"Mg–Br": 2.53, "Mg–Bi": 2.9}, "neighbours": {"Mg": "1 Br at 2.53 Å and 3 Bi (2 at 2.90 and 1 at 2.97 Å) [MgBrBi₃ tetrahedron, angles 104 to 117°]", "Bi": "6 Mg (4 at 2.90 and 2 at 2.97 Å)", "Br": "2 Mg at 2.53 Å (82° apart)"}, "shortest_distances_of_other_pairs_Å": {"Mg–Mg": 3.33}, "lowest_mixture_of_other_formulas": [{"formula": "Mg3Bi2", "space_group": "P-3m1", "share_of_atoms": 0.625, "formation_energy_eV_per_atom": -0.31, "structure_is_from": "the Materials Project"}, {"formula": "MgBr2", "space_group": "P-3m1", "share_of_atoms": 0.375, "formation_energy_eV_per_atom": -1.71, "structure_is_from": "the Materials Project"}], "energy_above_that_mixture_meV_per_atom": 69}, "structure": {"cell": {"a": 4.575, "b": 16.101, "c": 6.869}, "sites": [["Mg", "8f", 0, 0.1682, 0.0075], ["Bi", "4c", 0, 0.3207, 0.25], ["Br", "4c", 0, 0.0496, 0.25]], "relaxed_in": "r²SCAN+rVV10", "before_relaxation": {"source": "a calculated one from the Alexandria database", "space_group": "P-1", "cell": {"a": 4.669, "b": 6.917, "c": 8.966, "alpha": 89.15, "beta": 87.16, "gamma": 89.99}, "sites": [["Mg", "2i", 0.2367, 0.01, 0.1435], ["Mg", "2i", 0.2369, 0.4853, 0.1431], ["Bi", "2i", 0.2629, 0.2524, 0.8621], ["Br", "2i", 0.2164, 0.2437, 0.3614]]}}, "notes_on_the_results": {"notes": ["DFT reaches this structure both by itself and after a learned potential has taken the relaxation's first steps. No distortion of lower symmetry was looked for, except any that an order of spins or orbitals brings, so the crystal may be unstable against one.", "The crystal's relaxation began in space group P-1 with 8 atoms in the primitive cell, and ended within 0.03 Å of the higher symmetry of space group Cmcm.", "The strongest bonds, judged by their lengths, form layers, and the shortest contact between those is Br–Br at 3.79 Å.", "No moments survive from a start with parallel spins.", "The band gap is direct, at Γ."]}, "run_times": {"relaxation_and_ground_state": ["The learned potential PET-MAD, first guess at the structure, which DFT may not use (8 atoms): 10 s on 4 vCPUs (AMD EPYC).", "Our DFT code, r²SCAN+rVV10 single point, 3 runs (8 atoms): from 7 s (24 k-points) to 16 s (36 k-points, spin-polarised) on 4 vCPUs (Intel Xeon), summing to 39 s.", "Our DFT code, r²SCAN+rVV10 relaxation, 4 runs (8 atoms): from 11 s (40 k-points, 5 steps) to 33 s (36 k-points, 9 steps) on 16 vCPUs (Intel Xeon), summing to 70 s.", "Our DFT code, r²SCAN+rVV10 relaxation, 2 runs (8 atoms, 24 k-points): 8 s (2 steps) and 11 s (3 steps) on 4 vCPUs (Intel Xeon).", "Our DFT code, r²SCAN+rVV10 single point with band energies (8 atoms, 40 k-points, bands at 103 k-points): 10 s on 16 vCPUs (Intel Xeon).", "Our DFT code, r²SCAN+rVV10 single point with band energies (8 atoms, 40 k-points, bands at 20 k-points): 8 s on 4 vCPUs (Intel Xeon).", "Our DFT code, r²SCAN+rVV10+SOC single point with band energies, 2 runs (8 atoms, 24 k-points): 7 s (bands at 11 k-points) and 9 s (with a search for the band edges over many further k-points) on 16 vCPUs (Intel Xeon).", "Together these used 31 vCPU-minutes."]}}